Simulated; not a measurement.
{"formula": "Mg3Ir3Si8", "space_group": "F-43m", "property": "surface energy and work function", "of": {"face": "(1 1 1)", "terminations": ["half a plane of Mg, with 3 Ir at 1.80 Å beneath it as cut", "half a plane of Mg, with 6 Si at 0.21 Å beneath it as cut"]}, "method": {"name": "r²SCAN on a slab", "program": "dft", "known_error": "In our r²SCAN tests, work functions were 0.2 eV too low on average and up to 0.7 (37 faces of 16 crystals), and five elements' mean surface energies within 21% of measurement; compounds' are untested."}, "notes": ["The surface stress is rough: in our test on one face of a metal, it went from 0.8 to 1.9 N/m with the mesh and the thickness.", "The cut leaves half of one plane on each side, and a face that ends in a whole plane can have very different values.", "The cut breaks 18.6 Mg–Si (3.05 to 3.13 Å), 9.3 Ir–Si (2.41 Å) and 4.7 Mg–Ir (3.11 Å) bonds per nm², besides 4.7 Mg–Mg (3.47 Å) contacts, for the two new faces together.", "The slab's two sides differ, so its energy and stress are their means, and any pair of numbers is in the order of the terminations.", "The slab is bare and stoichiometric. A learned potential (PET-OMat) chose its cut and starting positions, from which r²SCAN relaxed it, with its middle held. A reconstruction may have been missed, and no other thickness was tried.", "The values leave out spin–orbit coupling."], "values": {"mean_surface_energy_J_per_m2": 1.26, "work_function_eV": [4.1, 3.83], "mean_tensile_surface_stress_averaged_over_directions_N_per_m": 0.4, "outer_atoms_move_out_from_slab_middle_A": [{"Mg": -0.53}, {"Mg": -0.53}]}, "structure": {"cell": {"a": 12.202}, "sites": [["Mg", "4a", 0, 0, 0], ["Mg", "4c", 0.25, 0.25, 0.25], ["Mg", "16e", 0.6495, 0.6495, 0.6495], ["Ir", "24f", 0.2552, 0, 0], ["Si", "16e", 0.4265, 0.4265, 0.4265], ["Si", "48h", 0.18, 0.18, 0.0302]], "relaxed_in": "r²SCAN", "starting_structure": "a calculated one from the Materials Project", "slab": {"atoms": 112, "thickness_A": 14.1, "surface_cell": {"a": 8.63, "b": 14.94, "gamma": 90.0}}}, "ground_state": {"method": "r²SCAN", "program": "dft", "energy_above_hull_meV_per_atom": 3, "magnetic_order": "none"}, "notes_on_the_results": {"notes": ["Another cut of this face gives 1.22 J/m², as the mean of its two sides.", "The remaining notes are on the crystal's structure and ground state.", "The ground state's Fermi level lies about 0.4 eV below a gap of about 0.5 eV, with 2 holes between them for every 28 atoms."]}, "run_times": {"this_property": ["The learned potential PET-OMat, first guess at the structure, which DFT may not use (28 atoms): 14 s on 4 vCPUs (AMD EPYC).", "The learned potential PET-OMat, screening and relaxations of candidate slabs, 4 runs: from 91 s (at most 112 atoms, 1 face) to 4.2 min (at most 112 atoms, 6 faces) on 16 vCPUs, summing to 12 min.", "r²SCAN relaxation in a fixed cell, 5 runs (cell with vacuum): from 49 s (56 atoms, 25 k-points, 5 steps) to 4.4 min (112 atoms, 15 k-points, 7 steps) on 16 vCPUs (AMD EPYC), summing to 11 min.", "r²SCAN single point, 10 runs: from 30 s (56 atoms, 49 k-points, cell with vacuum) to 4.4 min (56 atoms, 308 k-points) on 16 vCPUs (AMD EPYC), summing to 24 min.", "Together these used 13 vCPU-hours.", "These runs were for 5 cuts of its faces together."]}}